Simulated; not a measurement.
{"formula": "Mg2Ga2Se2S3", "space_group": "P-3m1", "property": "one free layer's structure and bands, and the energy to peel it off the crystal", "method": {"name": "r²SCAN+rVV10, with HSE06 for the gap that is marked so", "program": "dft", "known_error": "In our tests its exfoliation energies lay within the wide scatter of measurements for three crystals and 35% under the one measurement for a fourth, the gaps of 11 monolayers were on average a fifth narrower than tunnelling spectra give on a substrate (which itself narrows them), and the ionisation energies of three dichalcogenides were within 0.15 eV of the usual values on a substrate, so that with the narrow gaps their affinities came out 0.4 to 0.6 eV too large, while wide-gap BN's ionisation energy was 1.5 eV too small. Those tests were all without HSE06."}, "notes": ["The layer's values leave out spin–orbit coupling.", "The shortest contact between the crystal's layers is Se–Se.", "The layer was relaxed with about 14 Å of vacuum between its images, keeping its symmetry, and wasn't tested for distortions or unstable vibrations. Its cell is converged to about 0.3% by its stress, with any steps made between relaxations in fixed cells.", "The space group and the ground state are the bulk crystal's, as are the sizes of the errors in the later notes, though their warnings about the method hold for the layer too.", "The remaining notes are on the crystal's structure and ground state.", "The gap in r²SCAN+rVV10 is typically 20 to 30% too narrow, by our tests."], "caution": "Some of these results are doubtful; see the notes after them.", "structure": {"free_layer": {"layer_group_in_its_standard_setting": "p-3m1", "cell": {"a": 3.777, "b": 3.777, "gamma": 120.0}, "columns": ["element", "x", "y", "height_Å"], "atoms": [["Mg", 0.3333, 0.6667, -1.498], ["Mg", 0.6667, 0.3333, 1.498], ["Ga", 0.6667, 0.3333, -4.989], ["Ga", 0.3333, 0.6667, 4.989], ["Se", 0.3333, 0.6667, -6.111], ["Se", 0.6667, 0.3333, 6.111], ["S", 0.6667, 0.3333, -2.806], ["S", 0.0, 0.0, 0.0], ["S", 0.3333, 0.6667, 2.806]], "relaxed_in": "r²SCAN+rVV10"}, "bulk_crystal": {"cell": {"a": 3.777, "c": 15.534}, "sites": [["Mg", "2d", "1/3", "2/3", 0.0964], ["Ga", "2d", "1/3", "2/3", 0.6789], ["Se", "2d", "1/3", "2/3", 0.3934], ["S", "1a", 0, 0, 0], ["S", "2d", "1/3", "2/3", 0.8193]], "relaxed_in": "r²SCAN+rVV10", "starting_structure": "a calculated one, made by putting other elements into a structure from the Materials Project or the Crystallography Open Database and relaxing it with the learned potential PET-OMat"}}, "values": {"exfoliation_energy_meV_per_Å2": 15.9, "exfoliation_energy_meV_per_atom": 22, "layer_band_gap_eV": 2.21, "layer_gap_is_direct": true, "layer_valence_top_at": "Γ", "layer_conduction_bottom_at": "Γ", "layer_band_gap_hse06_eV": 2.73, "layer_ionisation_energy_eV": 5.74, "layer_electron_affinity_eV": 3.53, "layer_magnetic_order": "none", "layer_thickness_between_outermost_nuclei_Å": 12.22, "layer_strain_when_freed_percent": 0.0, "layer_spacing_in_the_crystal_Å": 15.53, "shortest_contact_between_layers_Å": 3.97}, "ground_state": {"method": "r²SCAN+rVV10", "program": "dft", "energy_above_hull_meV_per_atom": 2, "magnetic_order": "none"}, "notes_on_the_results": {"notes": ["Where the edges lie is less sure than the gap, since other valleys may come close.", "In HSE06, by the DFT code, at the same positions and without spin–orbit coupling, the layer's gap is 2.73 eV, direct or nearly so. The crystal's gap in HSE06 is 2.52 eV."]}, "run_times": {"this_property": ["r²SCAN+rVV10 single point, 5 runs (9 atoms): from 7 s to 14 s (both of those: 72 k-points) on 4 vCPUs (AMD EPYC), summing to 45 s.", "r²SCAN+rVV10 relaxation in a fixed cell, 2 runs (9 atoms, 36 k-points, cell with vacuum): 7 s (2 steps) and 13 s (5 steps) on 4 vCPUs (AMD EPYC).", "r²SCAN+rVV10 single point with band energies, 2 runs (9 atoms, 36 k-points, cell with vacuum): 9 s (bands at 6 k-points) and 13 s (bands at 37 k-points) on 4 vCPUs (AMD EPYC).", "HSE06 single point with band energies (9 atoms, 36 k-points, bands at 3 k-points, cell with vacuum): 18 s on 16 vCPUs (AMD EPYC).", "HSE06 single point (9 atoms, 72 k-points): 11 s on 16 vCPUs (AMD EPYC).", "Together these used 14 vCPU-minutes."]}}